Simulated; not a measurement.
{"fragment": "CH4", "formula": "CH4", "face": "Ni₂Al₃(10-11)", "about": "Part of a network of reactions for the thermal atomic layer deposition of Ni2Al3 on itself. The slab was cut from the crystal at rev-vdW-DF2's lattice (a = 4.023, c = 4.895 Å), and is 8.5 Å thick, with its lowest 56% of atoms held and Al outermost. In rev-vdW-DF2 it had the lowest surface energy of 27 endings of 9 low-index faces that aren't polar, each in its smallest cell, at chemical potentials midway between those of the film's equilibria with its two neighbouring solids. In rev-vdW-DF2's tests of this slab with Cl, CO and an adatom, a finer k-mesh than the energies' moved an energy of adsorption by up to 0.01 eV (0.9%), a wider cell (where the site was the same) by 0.01 eV (0.9%), and more held layers by 0.04 eV (2.9%), where the percentages are of those energies' mean size.", "method": "Plane-wave PAW DFT. rev-vdW-DF2 made the structures and vibrations, from starts that learned potentials proposed, and r²SCAN+rVV10, optB88-vdW and RPBE are single points on those structures. optB88-vdW is close kin to rev-vdW-DF2, so their agreement shows little, and RPBE has no dispersion, so it binds large fragments too weakly. A star marks what is adsorbed. Each fragment is alone in its cell on a clean face, where a film that grows is crowded and rough. Energies are electronic, with no zero-point energy unless they say so. The slab is Al60Ni30, with its lowest 50 atoms held, in a cell of 1.21 nm² by 27.5 Å, with a dipole correction. Its k-mesh is 2×2 shifted for structures and 3×3 for energies, which are extrapolated from a Gaussian smearing of 0.2 eV. Each energy had a search for lower electronic states. rev-vdW-DF2's also tested for a magnet, and the other methods have spin only where it found one. Free molecules and solids were relaxed in rev-vdW-DF2 too, in cells and meshes of their own, and each method has one cutoff for them and the slab. Atoms count as bonded within 1.22 times the sum of their covalent radii plus 0.1 Å, and hollows of different stacking aren't told apart. Wavenumbers are with the slab held still, so by the reduced mass the stretch of a bond to one of its atoms is too low, by up to about half where that atom is much the lighter.", "search": "The learned potential PET-MAD relaxed 32 starts, which were made by docking it at random sites. It then tried 16 changes to the lowest. Another learned potential relaxed 96 more starts. DFT relaxed 5 of the proposed structures.", "known_errors": ["Against 9 binding energies of H, O and small molecules on Ru, Rh and Ir, derived from measurements, the mean absolute error was 0.33 eV (29% of the mean size) in rev-vdW-DF2, 0.49 (43%) in r²SCAN+rVV10, 0.33 (29%) in optB88-vdW and 0.29 (25%) in RPBE. In rev-vdW-DF2, all of them were too strong. RPBE's error is mostly that of NH₃ and two alkanes, which it binds too weakly or not at all. In rev-vdW-DF2, 7 differences between them of over 0.2 eV (0.61 on average) were 25% off, and 100% had the right sign. So rev-vdW-DF2 missed our pass mark (0.2 eV and 25%, with differences under 50% off and 85% right in sign). Trends between faces are barely tested. No measured case had a halogen, a precursor or a large ligand, or was on Mo or a compound.", "A random 75 early fragments were searched again, about three times as hard and from another seed. In rev-vdW-DF2 that found a state over 0.1 eV lower (3% of a mean formation energy) in 6 of them, by at most 0.8 eV. The larger ones among them had had about 50 to 65 starts on PET-MAD, where later ones have 112."], "adsorption_energy_eV": {"reaction": "CH4(g) → CH4*", "rev-vdW-DF2": -0.13, "r²SCAN+rVV10": -0.14, "optB88-vdW": -0.16, "RPBE": 0.05, "range": "0.21 eV, 175% of their mean size (0.03 eV without RPBE)", "signs": "differ, but only by RPBE's"}, "desorption": {"about": "Whole, by detailed balance with an ideal gas, assuming that every collision sticks with no barrier, on 15 sites a nm². It may react sooner. The adsorbate's atoms vibrate harmonically on a rigid slab, with imaginary modes and those under 50 cm⁻¹ raised to that, which understates the entropy of what is loosely bound.", "°C": [200, 300, 400], "rev-vdW-DF2_zero_point_change_on_adsorbing_eV": 0.02, "free_energy_of_adsorption_at_10_Pa_eV": {"rev-vdW-DF2": [0.65, 0.79, 0.94], "r²SCAN+rVV10": [0.64, 0.78, 0.93], "optB88-vdW": [0.61, 0.76, 0.9]}, "log10_rate_constant_per_s": {"rev-vdW-DF2": [11.2, 11.2, 11.2], "r²SCAN+rVV10": [11.1, 11.1, 11.2], "optB88-vdW": [10.8, 10.9, 11.0], "range": [0.4, 0.3, 0.2]}, "unbound_at_this_structure_or_too_weakly_bound_for_a_rate_in": ["RPBE"]}, "in_rev-vdW-DF2": {"bonded": "no bond to the slab", "bonds_to_the_slab_Å": "none, and the nearest contact is 3.33 Å", "own_bonds_Å": {"C1–H2": 1.1, "C1–H3": 1.1, "C1–H4": 1.1, "C1–H5": 1.1}, "bader_charge_e": -0.04, "bader_charges_e": {"C1": -0.02, "H2": -0.01, "H3": -0.01, "H4": -0.01, "H5": 0.01}, "work_function_eV": {"clean": 3.87, "with_it": 3.8}, "largest_move_of_a_slab_atom_Å": 0.02, "wavenumbers_cm-1": "19 36 55 62 72 78 1281 1287 1289 1502 1504 2935 3038 3042 3052", "structure_Å": "C1 0.00 0.00 3.48; H2 -1.04 -0.01 3.13; H3 0.53 -0.88 3.11; H4 0.50 0.91 3.13; H5 0.01 -0.02 4.58"}, "run_times": ["a search for a fragment's poses with the learned potential PET-MAD (95 atoms): 132 s on 16 vCPUs (AMD EPYC).", "relaxations with a learned potential, and not DFT (95 atoms): 12 s on one shared H100.", "rev-vdW-DF2 relaxation of a slab, 6 runs (90 to 95 atoms): 31 to 834 s each on 16 vCPUs (AMD EPYC, Intel Xeon).", "rev-vdW-DF2 single point on a slab, with a search for lower electronic states, 3 runs (90 to 95 atoms): 22 to 587 s each on 16 vCPUs (AMD EPYC, Intel Xeon).", "r²SCAN+rVV10 single point on a slab, with a search for lower electronic states, 2 runs (90 to 95 atoms): 209 to 241 s each on 16 vCPUs (Intel Xeon).", "optB88-vdW single point on a slab, with a search for lower electronic states, 2 runs (90 to 95 atoms): 59 to 123 s each on 16 vCPUs (AMD EPYC, Intel Xeon).", "RPBE single point on a slab, with a search for lower electronic states, 2 runs (90 to 95 atoms): 44 to 205 s each on 16 vCPUs (AMD EPYC, Intel Xeon).", "rev-vdW-DF2 force constants of an adsorbate by finite differences in the DFT code (95 atoms): 578 s on 16 vCPUs (AMD EPYC)."]}